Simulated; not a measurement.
{"formula": "LaScGa4", "space_group": "P6/mmm", "property": "electric field gradients and quadrupole couplings", "method": {"name": "r²SCAN", "program": "dft", "known_error": "In our tests on 74 crystals, 83 quadrupole couplings of various elements lay typically 10% from the measured ones, and within 25% four times in five, though small ones can be far off."}, "notes": ["The gradients are for atoms at rest. Vzz is the tensor's principal value of largest size. A coupling is the size of eQVzz/h, for the isotope's tabulated quadrupole moment Q (Stone, IAEA, INDC(NDS)-0833, 2021)."], "caution": "Some of these results are doubtful; see the notes after them.", "structure": {"cell": {"a": 4.363, "c": 7.384}, "sites": [["La", "1a", 0, 0, 0], ["Sc", "1b", 0, 0, 0.5], ["Ga", "4h", "1/3", "2/3", 0.2854]], "relaxed_in": "r²SCAN", "starting_structure": "a calculated one from the Alexandria database"}, "values": {"sites": {"La": {"Vzz_1e21_V_per_m2": -1.31, "asymmetry": 0.0, "isotope": "139La", "quadrupole_coupling_size_MHz": 6.54, "highest_NQR_line_MHz": 1.4}, "Sc": {"Vzz_1e21_V_per_m2": -1.03, "asymmetry": 0.0, "isotope": "45Sc", "quadrupole_coupling_size_MHz": 5.5, "highest_NQR_line_MHz": 1.18}, "Ga": {"Vzz_1e21_V_per_m2": 3.4, "asymmetry": 0.0, "Vzz_axis": "along c", "isotope": "69Ga", "quadrupole_coupling_size_MHz": 14.1, "highest_NQR_line_MHz": 7.03}}}, "ground_state": {"method": "r²SCAN", "program": "dft", "energy_above_hull_meV_per_atom": 49, "magnetic_order": "none"}, "notes_on_the_results": {"notes": ["By Löwdin's projections, Ga's p orbital along the axis of Vzz holds 0.76 electrons, and the two across it 0.77 each on average. These counts move charge from anions to cations, so they compare only between sites with like neighbours, and to about 0.03 electron. In our tests an imbalance of under 0.2 electron followed the gradient poorly.", "At La and Sc, a coarser mesh of k-points may change the gradient by up to a quarter, or by 0.04 × 10²¹ V/m² where it is small.", "The remaining notes are on the crystal's structure and ground state.", "Started from a learned potential's guess instead, DFT relaxes the crystal into another form, with space group P6/mmm and 21.09 Å³ per atom, which is 18 meV per atom lower, and which the energy above the hull doesn't count."]}, "run_times": {"this_property": ["r²SCAN single point with electric field gradients, 2 runs (6 atoms): 17 s (2,025 k-points) and 28 s (3,971 k-points) on 4 vCPUs (AMD EPYC).", "r²SCAN single point (6 atoms, 1,008 k-points): 15 s on 4 vCPUs (AMD EPYC).", "Together these used 4.0 vCPU-minutes."]}}